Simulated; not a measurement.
{"formula": "Ca2Pt3O8", "space_group": "R-3m", "property": "surface energy and band edges", "of": {"face": "(1 0 -1 4)", "terminations": ["2 O, with Pt at 0.31 Å beneath it as cut", "O, with CaO at 0.22 Å beneath it as cut"]}, "method": {"name": "r²SCAN on a slab", "program": "dft"}, "notes": ["The cut breaks 10.9 Ca–O (2.29 to 2.41 Å) and 5.5 Pt–O (2.03 Å) bonds per nm², for the two new faces together.", "The slab's two sides differ, so its energy and stress are their means, and any pair of numbers is in the order of the terminations.", "The slab is bare and stoichiometric. A learned potential (PET-OMat) chose its cut.", "The values leave out spin–orbit coupling.", "The remaining notes are on the crystal's structure and ground state.", "In our tests on compounds of Rh, Ir, Pd, Pt or Au with oxygen or a halogen, the gap in r²SCAN was typically 30 to 50% narrower than HSE06's, which may itself be too wide."], "caution": "Some of these results are doubtful; see the notes after them.", "structure": {"cell": {"a": 6.223, "c": 15.366}, "sites": [["Ca", "6c", 0, 0, 0.3548], ["Pt", "9d", 0.5, 0, 0.5], ["O", "6c", 0, 0, 0.1045], ["O", "18h", 0.149, 0.851, 0.2377]], "relaxed_in": "r²SCAN", "starting_structure": "a measured one from the Crystallography Open Database", "slab": {"atoms": 78, "thickness_A": 18.8, "surface_cell": {"a": 6.22, "b": 8.82, "gamma": 90.0}}}, "values": {"mean_surface_energy_J_per_m2": null, "ionisation_energy_eV": null, "electron_affinity_eV": null}, "ground_state": {"method": "r²SCAN", "program": "dft", "energy_above_hull_meV_per_atom": 0, "magnetic_order": "none"}, "notes_on_the_results": {"notes": ["As cut, the slab has an electric field inside, from a polar cut or from charge that passes between its sides, and it wasn't relaxed. Another termination of this face needn't have one. Such a field tilts a slab's levels, and makes its energy depend on its thickness. So its figures are unreliable, and none is given as a value.", "The remaining notes are on the crystal's structure and ground state.", "Learned potentials relaxed some other structures of this formula and put them higher, and DFT didn't calculate them, so one may still be lower."], "on_the_method": {"known_error": "None applies, since it gives no value."}}, "run_times": {"this_property": ["The learned potential PET-OMat, first guess at the structure, which DFT may not use (13 atoms): 10 s on 4 vCPUs (AMD EPYC).", "The learned potential PET-OMat, screening and relaxations of candidate slabs, 4 runs (at most 128 atoms): from 3.8 min (1 face) to 12 min (13 faces) on 16 vCPUs (AMD EPYC), summing to 26 min.", "r²SCAN relaxation in a fixed cell, 5 runs (cell with vacuum): from 10 s (52 atoms, 9 k-points, 2 steps) to 3.2 min (117 atoms, 18 k-points, 6 steps) on 16 vCPUs (AMD EPYC), summing to 6.1 min.", "r²SCAN single point, 5 runs: from 9 s (13 atoms, 80 k-points) to 21 s (39 atoms, 16 k-points, cell with vacuum) on 4 vCPUs (AMD EPYC), summing to 66 s.", "r²SCAN single point, 11 runs: from 13 s (52 atoms, 16 k-points, cell with vacuum) to 7.3 min (117 atoms, 36 k-points, cell with vacuum) on 16 vCPUs (AMD EPYC), summing to 22 min.", "r²SCAN single point with band energies, 2 runs (cell with vacuum): 17 s (52 atoms, 16 k-points, bands at 7 k-points) and 4.8 min (117 atoms, 36 k-points, bands at 15 k-points) on 16 vCPUs (AMD EPYC).", "r²SCAN single point with band energies, 2 runs (13 atoms, bands at 1 k-point): 6 s (50 k-points) and 7 s (108 k-points) on 4 vCPUs (AMD EPYC).", "HSE06 single point with band energies (13 atoms, 108 k-points, bands at 2 k-points): 39 s on 16 vCPUs (AMD EPYC).", "HSE06 single point, 2 runs (cell with vacuum): 22 s (39 atoms, 4 k-points) and 12 min (78 atoms, 8 k-points) on 16 vCPUs (AMD EPYC).", "Together these used 20 vCPU-hours.", "These runs were for 4 cuts of its faces together."]}}